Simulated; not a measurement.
{"formula": "ZnCr2Se2S2", "space_group": "F-43m", "property": "refractive index and optical absorption", "method": {"name": "r²SCAN by independent particles, moved to HSE06's gap, without excitons, local fields, phonons or spin–orbit coupling", "program": "dft", "known_error": "We have no test on magnets, and in our tests on 54 other crystals with direct gaps over 1.2 eV, it missed the refractive index measured below the gap by 3% on average."}, "notes": ["In a magnet one shift for all transitions is crude, and those within an ion's own shell, which colour many such crystals, are missing. Its magnetic order, with its orbitals, has less symmetry than the given structure, and so adds to any difference between polarisations. Domains, or warmth, would average that part out.", "HSE06 can open a false gap in a magnetic chalcogenide, pnictide or intermetallic compound of V, Cr, Fe, Co or Ni that is really a metal, or make a real gap far too wide: in one of our tests three times the measured one.", "The onsets share the error of HSE06's gap. In our tests on 44 magnetic insulators of 3d metals, HSE06 missed the measured gap, mostly an edge of absorption, by 0.7 eV on average, and was usually too wide.", "The remaining notes are on the crystal's structure and ground state.", "r²SCAN can choose the wrong magnetic order, or give one to a crystal that really has none."], "caution": "Some of these results are doubtful; see the notes after them.", "values": {"refractive_index_at_long_wavelengths": 2.89, "electronic_permittivity": 8.38, "refractive_index_at_589_nm": 3.37, "abbe_number": null, "onset_of_direct_absorption_at_1_per_μm_eV": 2.15, "onset_above_band_gap_eV": 0.22, "onset_of_direct_absorption_at_10_per_μm_eV": 2.65, "direct_absorption_at_589_nm_per_μm": 0.32, "efficiency_of_an_ideal_solar_cell_0.5_μm_thick_by_direct_absorption_percent": 17.2}, "structure": {"cell": {"a": 10.255}, "sites": [["Zn", "4a", 0, 0, 0], ["Zn", "4c", 0.25, 0.25, 0.25], ["Cr", "16e", 0.6199, 0.6199, 0.6199], ["Se", "16e", 0.8652, 0.8652, 0.8652], ["S", "16e", 0.3839, 0.3839, 0.3839]], "relaxed_in": "r²SCAN", "starting_structure": "a calculated one from the Materials Project"}, "ground_state": {"method": "r²SCAN", "program": "dft", "energy_above_hull_meV_per_atom": 11, "magnetic_order": "antiferromagnetic"}, "notes_on_the_results": {"notes": ["Every transition is moved up by 0.65 eV, which makes the least direct gap 2.08 eV, as in HSE06. The band gap in HSE06 is 1.93 eV, and without phonons nothing is absorbed between the two.", "The transition across r²SCAN's least direct gap is weak: its Kane energy 2|p|²/m is 0.42 eV, as a mean over polarisations. That is summed over the 3 transitions within about 0.03 eV of the lowest. The first transition at that point whose mean Kane energy is 1 eV or more lies 0.74 eV higher.", "The polarisations' onsets lie close together: their spread, from where one reaches 1 per μm to where all do, is 0.05 eV.", "Up to 9 eV, the mean ε₂, smoothed, has a peak of 10 at 3.8 eV.", "Light of 589 nm lies above the direct gap, so the index there is the real part of a complex one, which we haven't tested and which can change fast with the wavelength. The mean index rises by 0.4104 from 656 to 486 nm, for an Abbe number of 5.8, which doesn't count, since the crystal absorbs at or near those wavelengths.", "Sunlight (AM1.5G) offers 16.2 mA/cm² above the band gap of 1.93 eV, of which a film 500 nm thick on a mirror, with no reflection at its front, absorbs 11.5 by direct transitions. With only the radiative loss of a perfect absorber with that gap, a film's efficiency would be 17.2%.", "The order of its spins splits polarisations that the given structure makes alike, so the spread of the onsets is unsure, and the birefringence may owe something to that order.", "The remaining notes are on the crystal's structure and ground state.", "In its magnetic order, a distortion strains the crystal by up to 0.3% and shifts atoms by up to 0.01 Å, which is averaged out in the structure that is given.", "Without a U, the gap in r²SCAN of a compound with moments on an open d shell can be several times too narrow."]}, "run_times": {"this_property": ["HSE06 single point with band energies (28 atoms, 18 k-points, bands at 4 k-points, spin-polarised): 62 s on 32 vCPUs (AMD EPYC).", "r²SCAN single point with independent-particle optics, 2 runs (28 atoms, 108 k-points, spin-polarised): 2.0 min (1 k-point for the optics, 79 empty bands) and 28 min (145 empty bands) on 16 vCPUs (AMD EPYC).", "Together these used 8.6 vCPU-hours."]}}